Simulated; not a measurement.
{"formula": "RbAsBrF3", "space_group": "P-1", "property": "effective masses", "method": {"name": "r²SCAN without spin–orbit coupling or phonons, as the bare bands' conductivity masses, averaged over each edge's carriers at 300 K", "program": "The DFT code and BoltzTraP2 26.3.1", "known_error": "We have no test on bands as narrow as its holes', whose masses depend strongly on the functional, and whose real carriers often hop as small polarons, while in our tests the electrons' masses of 12 semiconductors were 8% off HSE06's."}, "notes": ["A carrier's mass is the harmonic mean over directions.", "The distance to the next band is the least at one k-point, among the states within 0.1 eV of the edge.", "Coordinates of k are in the reciprocal axes of the conventional cell.", "The remaining notes are on the crystal's structure and ground state.", "The gap of a halide in r²SCAN is typically 25 to 35% too narrow, by our tests."], "structure": {"cell": {"a": 4.689, "b": 7.766, "c": 8.598, "alpha": 113.04, "beta": 99.37, "gamma": 105.99}, "sites": [["Rb", "2i", 0.0085, 0.3333, 0.1745], ["As", "2i", 0.3368, 0.1593, 0.7154], ["Br", "2i", 0.4644, 0.7775, 0.5835], ["F", "2i", 0.2562, 0.7415, 0.1873], ["F", "2i", 0.2902, 0.1349, 0.9101], ["F", "2i", 0.3498, 0.4122, 0.8085]], "relaxed_in": "r²SCAN", "starting_structure": "a calculated one from the Open Quantum Materials Database"}, "values": {"electron_mass_mₑ": 2.9, "electron_masses_by_direction_mₑ": {"at 17° from a": 1.8, "at 15° from the normal to the ac plane": 3.3, "at 12° from [101]": 5.1}, "electron_density_of_states_mass_mₑ": 2.9, "effective_density_of_conduction_states_at_300_K_per_cm3": 1.2e+20, "conduction_bottom_at": "zone-boundary point k = (0, 0.5, −0.5)", "distance_to_the_next_conduction_band_eV": 0.12, "hole_mass_mₑ": 8.0, "hole_masses_by_direction_mₑ": {"at 20° from b": 3.9, "at 6° from a": 10, "at 5° from the normal to the ab plane": 48}, "hole_density_of_states_mass_mₑ": 11, "effective_density_of_valence_states_at_300_K_per_cm3": 9.2e+20, "valence_top_at": "zone-boundary point k = (0, 0, 0.5)", "distance_to_the_next_valence_band_eV": 0.08}, "ground_state": {"method": "r²SCAN", "program": "dft", "energy_above_hull_meV_per_atom": 0, "magnetic_order": "none"}, "run_times": {"this_property": ["r²SCAN single point with band energies, 5 runs (12 atoms, 45 k-points): from 6 s (bands at 122 k-points) to 19 s (bands at 320 k-points) on 16 vCPUs, summing to 52 s.", "r²SCAN single point with band energies (12 atoms, 45 k-points, bands at 1 k-point): 12 s on 4 vCPUs (Intel Xeon).", "BoltzTraP2, band interpolation and Boltzmann transport (12 atoms, 7 bands, 653 irreducible k-points): 18 s on 4 vCPUs (AMD EPYC).", "Together these used 16 vCPU-minutes."]}}